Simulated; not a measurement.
{"formula": "CsSCN", "space_group": "Pnma", "property": "the elastic constants, and the bulk, shear and Young's moduli", "method": {"name": "small strains, starting from the crystal as relaxed in LDA", "program": "our DFT code", "run_in": "LDA", "as_run": ["Our DFT code strained the relaxed crystal, in LDA."], "by_quantity": ["bulk modulus: LDA, Hill's mean"], "in_general": "The cell is strained slightly along each independent direction, its atoms are relaxed, and the elastic constants are read from the stresses, in the ground state's own method and magnetic order. The moduli are Hill's means for a dense polycrystal at 0 K. They say how a perfect crystal gives at first, and nothing of when it yields or breaks. Our DFT code, VASP or ABINIT gives the forces and stresses, and our own scripts fit the constants to them. Outside our DFT code they also relax the atoms, and they correct VASP's stress for its cutoff."}, "notes": ["Our DFT code strained the relaxed crystal, in LDA."], "caution": "Some of these results are doubtful; see the notes after them.", "structure": {"cell": {"a": 7.658, "b": 6.026, "c": 8.108}, "sites": [["Cs", "4c", 0.1775, 0.25, 0.1096], ["C", "4c", 0.1676, 0.25, 0.563], ["N", "4c", 0.2861, 0.25, 0.4696], ["S", "4c", 0.0098, 0.25, 0.6967]], "relaxed_in": "LDA", "starting_structure": "a calculated one from the Materials Project"}, "values": {"bulk_modulus_in_GPa": 19, "shear_modulus_in_GPa": 6, "Young's_modulus_in_GPa": 16}, "notes_on_the_results": {"notes": ["Elastic constants in GPa (atoms relaxed under strains of about 1%, x along a and y in the plane of a and b): C₁₁ = 23.0, C₁₂ = 10.8, C₁₃ = 21.9, C₂₂ = 33.9, C₂₃ = 8.9, C₃₃ = 40.6, C₄₄ = 2.4, C₅₅ = 10.4, C₆₆ = 3.8.", "A polycrystal, by Hill's mean: bulk modulus 19.4 GPa, shear modulus 5.8 GPa, Young's modulus 15.8 GPa, Poisson's ratio 0.36. The crystal is so anisotropic that the mean is only a rough guide, since Reuss's and Voigt's bounds put the shear modulus between 4.5 and 7.1 GPa."]}, "run_times": {"this_calculation": ["Our DFT code, LDA relaxation in a fixed cell for the elastic constants, 6 runs (16 atoms, 48 k-points): from 6 s to 11 s (both of those: 4 steps) on 16 vCPUs, summing to 49 s.", "Our DFT code, LDA relaxation in a fixed cell for the elastic constants (16 atoms, 48 k-points, 1 step): 8 s on 4 vCPUs (Intel Xeon).", "Together these used 14 vCPU-minutes."]}}